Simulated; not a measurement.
{"formula": "Zn4Se3S", "space_group": "P-43m", "property": "Bader charges", "method": {"name": "r²SCAN, with Bader's analysis of the density", "program": "our DFT code", "known_error": "In our tests on over 100 crystals, our DFT code's and VASP's mean charges of an element differed by 0.01 e in the median, and by about 0.3 e at most, in perchlorates, where our DFT code's match a calculation with all the electrons."}, "notes": ["A Bader charge is not an oxidation state: in a salt it's usually smaller, and in an alloy it also counts how the atoms share the space.", "Our own script averages the atoms' charges, and gives any maximum of the density on a bond between two like atoms of a non-metal or metalloid to those atoms.", "The remaining notes are on the crystal's structure and ground state.", "The gap in r²SCAN is typically 20 to 30% too narrow, by our tests."], "values": {"mean_charges_e": {"Zn": 0.87, "Se": -0.84, "S": -0.96}, "mean_basin_volumes_Å3": {"Zn": 14.3, "Se": 30.4, "S": 27.1}}, "structure": {"cell": {"a": 5.597}, "sites": [["Zn", "4e", 0.2436, 0.2436, 0.2436], ["Se", "3c", 0, 0.5, 0.5], ["S", "1a", 0, 0, 0]], "relaxed_in": "r²SCAN", "starting_structure": "an ordered model of a disordered alloy, made by putting other elements into a structure from the Materials Project or the Crystallography Open Database and relaxing it with the learned potential PET-OMat"}, "ground_state": {"method": "r²SCAN", "program": "our DFT code", "energy_above_hull_meV_per_atom": 7, "magnetic_order": "none"}, "run_times": {"this_property": ["Our DFT code, r²SCAN single point with Bader charges (8 atoms, 256 k-points): 11 s on 4 vCPUs (AMD EPYC)."]}}